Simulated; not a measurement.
{"formula": "NpNCl", "space_group": "R-3m", "property": "band gap", "method": {"name": "HSE06, without phonons or spin–orbit coupling", "program": "dft", "known_error": "We have no test on such magnets, and in our tests on four magnetic dioxides of actinides HSE06 missed the measured gap by 0.3 eV on average."}, "notes": ["The least direct gap is taken within one spin.", "HSE06 with spin–orbit coupling isn't set up here for magnets.", "Spin–orbit coupling, which is left out, splits a partly filled f shell, and may change this gap markedly.", "Coordinates of k are in the reciprocal axes of the conventional cell.", "The remaining notes are on the crystal's structure and ground state.", "A partly filled 5f shell has several states in r²SCAN, and a calculation can end in one that is up to 0.1 eV per atom above the lowest, with another gap and another ranking of the magnetic orders.", "The ground state's moments on neptunium are the spins alone, without the orbital moments that spin–orbit coupling brings. The real moments on neptunium, and their order, may be quite different, or they may vanish.", "r²SCAN puts the filled 5f levels of neptunium too high and the empty ones too low, so the real gap may be much wider than r²SCAN's, as it was by 1.5 to 2 eV in our tests of three dioxides.", "r²SCAN+rVV10 can choose the wrong magnetic order, or give one to a crystal that really has none."], "caution": "The crystal's structure or ground state is in some doubt; see the notes after the results.", "values": {"band_gap_eV": 1.25, "gap_type": "indirect", "valence_top_at": "near k = (0.33, 0.34, 0.38)", "conduction_bottom_at": "Γ", "least_direct_gap_eV": 1.4, "least_direct_gap_at": "near k = (0.33, 0.34, 0.38)", "band_gap_with_spin_orbit_eV": null}, "structure": {"cell": {"a": 3.811, "c": 28.299}, "sites": [["Np", "6c", 0, 0, 0.2169], ["N", "6c", 0, 0, 0.1365], ["Cl", "6c", 0, 0, 0.385]], "relaxed_in": "r²SCAN+rVV10", "starting_structure": "a calculated one from the Open Quantum Materials Database"}, "ground_state": {"method": "r²SCAN+rVV10", "program": "dft", "energy_above_hull_meV_per_atom": null, "band_gap_eV": 0.31, "magnetic_order": "ferromagnetic", "kind_of_order_is_decided_in_this_method": false}, "notes_on_the_results": {"notes": ["Both edges belong to the majority spin.", "HSE06 was started in more than one way, since it can stay in whichever state of an open shell it begins with.", "The run that is given began from a filling of the orbitals that a search in PBEsol+U had found, with a U on the d or f orbitals in its semilocal first stage alone.", "It ends 40 meV per atom below the state that HSE06 reaches from r²SCAN+rVV10's moments alone, on the same structure.", "HSE06's band edges weren't sought beyond its k-mesh and the semilocal bands' valleys, so the gap may be narrower.", "The ground state has less symmetry than the structure that is given, so an edge may lie at only some of the k-points that this structure makes equivalent.", "The remaining notes are on the crystal's structure and ground state.", "The magnetic order is undecided, since the lowest states are too close to rank with confidence.", "The f electrons can settle in several states here, and a plain start needn't reach the lowest. So after a first relaxation and search of the magnetic orders, the DFT code searched for it, on coarse settings and with no symmetry imposed. The r²SCAN+rVV10 structure and order were then found again, starting from that search's orbitals, which may have less symmetry than the structure that is given. A lower state may still exist, as in a larger cell. The crystal isn't compared with competing phases, since their orbitals weren't searched in that way. Even so, it lies at least about 40 meV per atom above another structure of this formula, one built by analogy with a form of UNCl. The ground state wasn't run with spin–orbit coupling, since such a run can't be started from chosen orbitals here."]}, "run_times": {"this_property": ["HSE06 single point with band energies, 5 runs (6 atoms, 100 k-points, spin-polarised): from 2.9 min to 64 min (both of those: bands at 6 k-points) on 16 vCPUs (Intel Xeon), summing to 79 min.", "PBEsol+U single point (6 atoms, 25 k-points, spin-polarised): 27 s on 4 vCPUs (Intel Xeon).", "PBEsol+U single point (6 atoms, 25 k-points, spin-polarised): 4 s on 16 vCPUs (Intel Xeon).", "PBEsol+U search for the lowest filling of the orbitals (6 atoms, 25 k-points, spin-polarised, light settings): 1.8 min on 4 vCPUs (Intel Xeon).", "Together these used 21 vCPU-hours."]}}